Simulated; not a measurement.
{"formula": "YMoB4", "space_group": "Pbam", "property": "lattice thermal conductivity", "of": {"temperature_K": 300}, "method": {"name": "the phonons' Boltzmann equation with three-phonon, four-phonon and isotope scattering, and wave-like tunnelling between branches, on forces from r²SCAN", "program": "The DFT code, phono3py 4.13 and FourPhonon 1.3, with our own scripts for the force constants", "known_error": "In our test of r²SCAN near 300 K on 44 crystals that are bonded in three dimensions, it lay typically 13% above single crystals' measured values and 50% above polycrystals', and one in ten was off by a factor of 2."}, "notes": ["The conductivity is a mean over directions, for the perfect lattice as it is at 0 K, whether or not that survives to this temperature.", "The force constants were fitted to the forces in 58 randomly displaced supercells, with Born charges found by perturbation theory with r²SCAN.", "The strongest bonds set the cubic forces' share, which says little of a loosely held atom.", "The carriers' medians are weighted by the heat that each mode carries, and that of the free path needn't be the product of the other two. These medians follow whichever modes still carry the heat, so more scattering can raise them.", "Branches are counted from the lowest at each wavevector.", "The phonons' mesh has 273 wavevectors, and a listed mode's share of the heat is that of all its equivalent wavevectors together. The modes nearest Γ also stand for the longer waves that the mesh misses, so their shares, and those of the lowest frequencies, depend on the mesh.", "Tunnelling between branches is in the conductivity, and is left out of the shares of the heat and of the medians.", "The grains' walls are taken to scatter every phonon. The values by axis within one grain include tunnelling.", "The crystal is taken as perfectly ordered, and any mixing of its elements on one kind of site, as in a solid solution, would usually lower the conductivity, and greatly if their masses differ widely.", "Wavevectors q are in the reciprocal axes of the conventional cell.", "The remaining notes are on the crystal's structure and ground state.", "In an intermetallic compound, boride, carbide or silicide of a transition metal, the gap in r²SCAN can be too wide as well as too narrow."], "structure": {"cell": {"a": 6.024, "b": 11.638, "c": 3.623}, "sites": [["Y", "4g", 0.1272, 0.1496, 0], ["Mo", "4g", 0.1285, 0.417, 0], ["B", "4h", 0.0241, 0.6933, 0.5], ["B", "4h", 0.1138, 0.5473, 0.5], ["B", "4h", 0.1339, 0.9682, 0.5], ["B", "4h", 0.2141, 0.8142, 0.5]], "relaxed_in": "r²SCAN", "starting_structure": "a measured one from the Crystallography Open Database"}, "values": {"conductivity_W_per_m_K": 44, "conductivity_by_axis_W_per_m_K": {"a": 43, "b": 39, "c": 49}, "isotopically_pure_conductivity_W_per_m_K": 47, "conductivity_in_100_nm_grains_W_per_m_K": 14, "conductivity_by_axis_within_one_100_nm_grain_W_per_m_K": {"a": 16, "b": 12, "c": 15}, "frequency_below_which_heat_is_carried_in_100_nm_grains_cm-1": {"50%": 134, "90%": 217}, "percent_of_heat_by_the_lowest_three_branches_in_100_nm_grains": 57, "lattice_thermal_diffusivity_mm2_per_s": 17, "isochoric_heat_capacity_MJ_per_m3_K": 2.55, "heat_carriers": {"median_free_path_nm": 210, "median_speed_km_per_s": 5.0, "median_lifetime_ps": 46, "percent_of_heat_capacity_that_carries_half_the_heat": 0.86}, "frequency_below_which_heat_is_carried_cm-1": {"50%": 110, "90%": 164}, "percent_of_heat_by_frequency_cm-1": {"0 to 60": 14, "60 to 80": 11, "80 to 100": 13, "100 to 120": 20, "120 to 140": 19, "140 to 160": 11, "160 to 180": 5, "180 to 200": 2, "over 200": 4}, "percent_of_heat_by_branch": {"1": 23, "2": 20, "3": 31, "4": 6, "5": 9, "6": 2, "7 to 72": 8}, "modes_that_carry_the_most_heat": [{"branch": 3, "at": "q = (0, 0, 1/13)", "equivalent_wavevectors": 2, "frequency_cm-1": 59, "speed_km_per_s": 8.2, "lifetime_ps": 200, "percent_of_heat": 5.5}, {"branch": 3, "at": "q = (0, 1/3, 1/13)", "equivalent_wavevectors": 4, "frequency_cm-1": 102, "speed_km_per_s": 7.5, "lifetime_ps": 59, "percent_of_heat": 3.1}, {"branch": 3, "at": "q = (0, 1/3, 0)", "equivalent_wavevectors": 2, "frequency_cm-1": 83, "speed_km_per_s": 8.1, "lifetime_ps": 70, "percent_of_heat": 2.9}, {"branch": 3, "at": "q = (0, 0, 2/13)", "equivalent_wavevectors": 2, "frequency_cm-1": 115, "speed_km_per_s": 7.5, "lifetime_ps": 160, "percent_of_heat": 2.9}, {"branch": 5, "at": "q = (1/7, 1/3, 1/13)", "equivalent_wavevectors": 8, "frequency_cm-1": 120, "speed_km_per_s": 5.9, "lifetime_ps": 50, "percent_of_heat": 2.8}, {"branch": 3, "at": "q = (1/7, 0, 1/13)", "equivalent_wavevectors": 4, "frequency_cm-1": 91, "speed_km_per_s": 7.9, "lifetime_ps": 47, "percent_of_heat": 2.4}, {"branch": 3, "at": "q = (1/7, 1/3, 0)", "equivalent_wavevectors": 4, "frequency_cm-1": 106, "speed_km_per_s": 6.7, "lifetime_ps": 55, "percent_of_heat": 2.3}, {"branch": 3, "at": "q = (1/7, 0, 0)", "equivalent_wavevectors": 2, "frequency_cm-1": 70, "speed_km_per_s": 8.4, "lifetime_ps": 63, "percent_of_heat": 2.1}], "heat_capacity_weighted_anharmonic_linewidth_percent_of_frequency": 0.39, "cubic_forces_at_classical_thermal_displacements_percent_of_harmonic": 12, "four_phonon_percent_of_heat_carrying_phonons_scattering": 2, "tunnelling_percent_of_conductivity": 1}, "ground_state": {"method": "r²SCAN", "program": "dft", "energy_above_hull_meV_per_atom": 0, "magnetic_order": "none"}, "notes_on_the_results": {"notes": ["The conductivity would be 2% higher without four-phonon scattering, and 1% higher in the relaxation-time approximation.", "Our own correction for the longest sound waves, which phono3py's mesh samples poorly, gives 15% of the conductivity.", "By the fitted force constants, the lowest optical mode at Γ is 129 cm⁻¹, moving the atoms mostly along a, with 49% of its kinetic energy on Y and 43% on Mo; and the lowest mode of the waves that double the cell, at q = (0, 1/2, 0), is 81 cm⁻¹, moving the atoms mostly along c, with 42% of its kinetic energy on Mo, 42% on Y and 16% on B. A mode can be low because its atoms are heavy, so these shares needn't show which atom is held most loosely.", "A separate calculation of its harmonic spectrum, by frozen waves, found no imaginary mode at its own wavevectors."]}, "run_times": {"this_property": ["Drawing of randomly displaced supercells: 2 s on 4 vCPUs (Intel Xeon).", "r²SCAN single point, 62 runs: from 18 s (72 atoms, 24 k-points) to 1.9 min (120 atoms, 36 k-points) on 16 vCPUs (AMD EPYC), summing to 48 min.", "r²SCAN DFPT permittivity and Born charges with their ground state (24 atoms, 162 k-points, 750-point k-mesh for the density and further k-points of its own for the field's response): 2.0 min on 16 vCPUs (AMD EPYC).", "phono3py and FourPhonon, phonon Boltzmann transport with three-phonon scattering and randomly sampled four-phonon processes, after a fit of force constants to given forces (24 atoms, 273 three-phonon q-points): 4.8 min on 16 vCPUs (AMD EPYC).", "Together these used 15 vCPU-hours."]}}